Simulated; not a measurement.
{"formula": "EuMgCd", "space_group": "P-62m", "property": "electric field gradients and quadrupole couplings", "method": {"name": "r²SCAN", "program": "dft", "known_error": "In our tests on 74 crystals, none a known magnet or with a U, 83 quadrupole couplings lay typically 10% from the measured ones, but small ones can be far off, and in four salts with nearly degenerate d orbitals Fe's Mössbauer splittings were mostly 1.6 to 3 times too large."}, "notes": ["The gradients are for atoms at rest. Vzz is the tensor's principal value of largest size. A coupling is the size of eQVzz/h, for the isotope's tabulated quadrupole moment Q (Stone, IAEA, INDC(NDS)-0833, 2021). A site's number counts its element's sites in the structure's order.", "Spin–orbit coupling is left out, which can move the gradients at and beside Eu. In our tests it moved some heavy elements' by next to nothing, and Bi's in Bi₂Se₃ by over half.", "We haven't compared a gradient at Eu with measurement, so the known error doesn't cover it.", "The gradients are those of the magnetic state, whose order, uneven filling of the orbitals or slight distortion can give a site a gradient or an asymmetry that the structure's symmetry forbids. Where it makes a site's atoms differ, the largest is given. An NQR line leaves out the hyperfine field of that order, which would split it.", "The remaining notes are on the crystal's structure and ground state.", "r²SCAN puts Eu's filled 4f levels too high, which narrows the gap of a compound of divalent Eu or closes it, and its volume can be 5% too small.", "r²SCAN can choose the wrong magnetic order in a metal."], "caution": "Some of these results are doubtful; see the notes after them.", "values": {"sites": {"Eu": {"Vzz_1e21_V_per_m2": 2.98, "asymmetry": 0.59, "isotope": "151Eu", "quadrupole_coupling_size_MHz": 65.0, "highest_NQR_line_MHz": 18.4}, "Mg": {"Vzz_1e21_V_per_m2": 0.32, "asymmetry": 0.61, "Vzz_axis": "at right angles to c", "isotope": "25Mg", "quadrupole_coupling_size_MHz": 1.53, "highest_NQR_line_MHz": 0.432}, "Cd1": {"Vzz_1e21_V_per_m2": -7.07, "asymmetry": 0.0}, "Cd2": {"Vzz_1e21_V_per_m2": 1.65, "asymmetry": 0.0}}}, "structure": {"cell": {"a": 7.782, "c": 4.833}, "sites": [["Eu", "3f", 0.4216, 0, 0], ["Mg", "3g", 0.7651, 0, 0.5], ["Cd", "1a", 0, 0, 0], ["Cd", "2d", "1/3", "2/3", 0.5]], "relaxed_in": "r²SCAN", "starting_structure": "a calculated one from the Alexandria database"}, "ground_state": {"method": "r²SCAN", "program": "dft", "energy_above_hull_meV_per_atom": 6, "magnetic_order": "ferromagnetic"}, "notes_on_the_results": {"notes": ["At Eu, Cd1 and Cd2, a coarser mesh of k-points may change the gradient by up to a quarter, or by 0.04 × 10²¹ V/m² where it is small."]}, "run_times": {"this_property": ["r²SCAN single point with electric field gradients, 2 runs (9 atoms, spin-polarised): 88 s (832 k-points) and 2.3 min (2,057 k-points) on 16 vCPUs (Intel Xeon)."]}}